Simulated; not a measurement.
{"formula": "MgRuZn2", "space_group": "P4/mmm", "property": "relaxed structure and formation energy", "method": {"name": "r²SCAN", "program": "dft", "known_error": "On alloys and other crystals with few anions or none in our tests, it missed measured formation enthalpies by 0.05 eV per atom and volumes by 1.5% on average. Its competing phases and elements may have used any of our builds. Put on one zero, their energies agreed within 0.13 meV per atom in nine of ten, but about one magnetic run in fifty ended in another state."}, "notes": ["DFT took every step of the relaxation. No distortion of lower symmetry was looked for, except any that an order of spins or orbitals brings, so the crystal may be unstable against one.", "The hull is built from a list of measured and predicted phases of these elements, in the same method. Most of those were relaxed by a learned potential and then loosely by DFT, which in a few left the potential's cell as it was.", "In our tests the cohesive energies of 22 transition metals missed by 0.4 eV per atom on average, and a compound carries its elements' errors in proportion.", "The states at the Fermi level are averaged over about 0.1 eV.", "The formation energy is relative to hcp Mg, hcp Ru and hcp Zn.", "Our list of phases has no other structure of this formula, so none was compared.", "The calculation leaves out spin–orbit coupling, which is strong on Ru, and can change or remove the moments, and with them the order and any gap.", "r²SCAN can give a metal moments that are too large, or that the real one lacks, and can choose the wrong order."], "caution": "Some of these results are doubtful; see the notes after them.", "structure": {"cell": {"a": 3.952, "c": 3.669}, "sites": [["Mg", "1a", 0, 0, 0], ["Ru", "1c", 0.5, 0.5, 0], ["Zn", "2e", 0, 0.5, 0.5]], "relaxed_in": "r²SCAN", "before_relaxation": {"source": "a calculated one from the Alexandria database", "space_group": "P4/mmm", "cell": {"a": 3.912, "c": 3.859}, "sites": [["Mg", "1a", 0, 0, 0], ["Ru", "1c", 0.5, 0.5, 0], ["Zn", "2e", 0, 0.5, 0.5]]}}, "values": {"formation_energy_eV_per_atom": -0.126, "energy_above_hull_meV_per_atom": 82, "cohesive_energy_eV_per_atom": 2.86, "band_gap_eV": 0.0, "states_at_fermi_level_per_eV_per_atom": 0.42, "unenhanced_sommerfeld_coefficient_mJ_per_K2_per_mol_of_atoms": 1.0, "density_g_per_cm3": 7.42, "volume_Å3_per_atom": 14.33, "magnetic_order": "ferromagnetic", "kind_of_order_is_decided_in_this_method": false, "net_moment_μB_per_formula_unit": 0.47, "dimensions_of_bonding": 3, "is_polar": false, "nearest_neighbours_Å": {"Mg–Zn": 2.7, "Ru–Zn": 2.7}, "neighbours": {"Mg": "8 Zn at 2.70 Å and 4 Ru at 2.79 Å [cuboctahedron]", "Ru": "8 Zn at 2.70 Å and 4 Mg at 2.79 Å [cuboctahedron]", "Zn": "4 Mg at 2.70 Å, 4 Ru at 2.70 Å and 4 Zn at 2.79 Å [cuboctahedron]"}, "shortest_distances_of_other_pairs_Å": {"Mg–Mg": 3.67, "Ru–Ru": 3.67}, "lowest_mixture_of_other_formulas": [{"formula": "Mg2RuZn3", "space_group": "R-3m", "share_of_atoms": 0.75, "formation_energy_eV_per_atom": -0.238, "structure_is_from": "Alexandria"}, {"formula": "RuZn3", "space_group": "I4/mmm", "share_of_atoms": 0.167, "formation_energy_eV_per_atom": -0.175, "structure_is_from": "the Materials Project"}, {"formula": "Ru", "share_of_atoms": 0.083}], "energy_above_that_mixture_meV_per_atom": 82}, "notes_on_the_results": {"notes": ["Started from a learned potential's guess instead, DFT relaxes the crystal into another form, which isn't clearly lower.", "The magnetic order is undecided, since the lowest states are too close to rank with confidence."]}, "run_times": {"relaxation_and_ground_state": ["The learned potential PET-MAD, first guess at the structure, which DFT may not use (4 atoms): 14 s on 4 vCPUs (AMD EPYC).", "r²SCAN single point, 22 runs: from 4 s (4 atoms, 588 k-points, light settings) to 13 s (8 atoms, 384 k-points, spin-polarised, light settings) on 4 vCPUs, summing to 2.9 min.", "r²SCAN single point, 3 runs (spin-polarised): from 8 s (16 atoms, 160 k-points, light settings) to 44 s (16 atoms, 900 k-points) on 16 vCPUs, summing to 65 s.", "r²SCAN relaxation, 5 runs (4 atoms, spin-polarised): from 14 s (640 k-points, 4 steps) to 20 s (686 k-points, 5 steps) on 4 vCPUs (AMD EPYC), summing to 86 s.", "r²SCAN relaxation, 3 runs: from 10 s (4 atoms, 3,718 k-points, 4 steps) to 24 s (8 atoms, 1,800 k-points, spin-polarised, 5 steps) on 16 vCPUs (AMD EPYC), summing to 49 s.", "r²SCAN single point with band energies (4 atoms, 3,600 k-points, bands at 333 k-points, spin-polarised): 11 s on 16 vCPUs (AMD EPYC).", "Together these used 52 vCPU-minutes."]}}